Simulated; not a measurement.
{"formula": "ICl", "space_group": "P2_1/c", "property": "relaxed structure and ground state", "method": {"name": "PBEsol", "program": "VASP 6.6.1", "in_general": "The crystal is relaxed with density functional theory in VASP, a plane-wave PAW code, using PBEsol, a GGA functional, with spin. DFT starts from a learned potential's guess (PET-MAD or PET-OMat) where that lies near the starting structure, and from the starting structure too where the guess goes far. A few collinear magnetic orders are tried wherever a moment survives, and the relaxation keeps the starting symmetry unless such an order lowers it. All this is at 0 K, for perfectly ordered crystals, without zero-point energy, spin–orbit coupling, a Hubbard U or long-range dispersion forces. VASP gives the energies, forces and stresses, and our own optimiser moves the atoms and the cell, with the stress corrected for the finite cutoff."}, "values": {"volume_Å3_per_atom": 35.84, "density_g_per_cm3": 3.76, "formation_energy_eV_per_atom": -0.196, "band_gap_eV": 1.71, "least_direct_gap_eV": 1.83, "magnetic_order": "none"}, "structure": {"cell": {"a": 12.394, "b": 4.331, "c": 11.692, "beta": 114}, "sites": [["I", "4e", 0.1821, 0.1381, 0.1102], ["I", "4e", 0.2853, 0.5811, 0.8633], ["Cl", "4e", 0.0927, 0.1613, 0.384], ["Cl", "4e", 0.4553, 0.707, 0.343]], "relaxed_in": "PBEsol", "starting_structure": "a measured one from the Crystallography Open Database", "before_relaxation": {"space_group": "P2_1/c", "cell": {"a": 12.357, "b": 4.38, "c": 11.9, "beta": 117.45}, "sites": [["I", "4e", 0.179, 0.134, 0.091], ["I", "4e", 0.297, 0.632, 0.861], ["Cl", "4e", 0.084, 0.152, 0.378], ["Cl", "4e", 0.462, 0.642, 0.342]]}}, "measured": ["Measured at an unlisted temperature: a = 12.357 Å, b = 4.380 Å, c = 11.900 Å and β = 117.45° (Wyckoff, Crystal Structures, volume 1, 1963; COD 9008992). The relaxed volume is 0.3% larger. In the measured cell, the relaxed fractional coordinates put every atom within 0.30 Å of its measured place. One I atom's nearest Cl in the measured crystal lies at 2.44 Å, and in the relaxed one those two lie 2.57 Å apart. Either the calculation or the measurement may be at fault, since published coordinates are often much less sure than the cell."], "notes_on_the_results": {"notes": ["Relaxed ICl: space group P2_1/c, 16 atoms in the primitive cell, 35.84 Å³ per atom, 3.76 g/cm³", "Neighbours: I1 has 1 Cl at 2.57 Å and 1 I at 2.87 Å (Cl–I–I 179°). I2 has 2 Cl at 2.40 and 2.71 Å and 1 I at 2.87 Å. Cl1 has 2 I at 2.57 and 2.71 Å (101° apart). Cl2 has 1 I at 2.40 Å.", "The strongest bonds, judged by their lengths, form chains, and the shortest contact between those is Cl–Cl at 3.55 Å.", "DFT ends in this structure both from the starting structure and from a learned potential's guess.", "Formation energy: −0.196 eV per atom, from solid I₂ (space group Cmce) and Cl₂ molecules.", "Magnetism: no moments survive from a start with parallel spins.", "Band gap (PBEsol): 1.71 eV, indirect, from the zone-boundary point k = (0.5, 0, 0) to a point near k = (0.57, 0, −0.43). At their nearest, the two edges' k-points lie 0.24 Å⁻¹ apart. The least direct gap is 1.83 eV, at a point near k = (0.56, 0.02, −0.33). Here k is in the reciprocal axes of the conventional cell."]}, "run_times": {"this_calculation": ["VASP, PBEsol single point, 2 runs (16 atoms, spin-polarised, light settings): 38 s (15 k-points) and 54 s (12 k-points) on 32 vCPUs (AMD EPYC).", "The learned potential PET-OMat, finite-difference Hessian to precondition DFT's relaxation, 3 runs (16 atoms): 8 to 11 s each on 4 vCPUs (AMD EPYC), summing to 30 s.", "VASP, PBEsol relaxation, 3 runs (16 atoms): from 2.2 min (8 k-points, 6 steps) to 3.5 min (40 k-points, 3 steps) on 32 vCPUs (AMD EPYC), summing to 8.2 min.", "VASP, PBEsol single point with band energies (16 atoms, 18 k-points, bands at 110 k-points): 2.2 min on 32 vCPUs (Intel Xeon).", "Together these used 6.4 vCPU-hours."]}}